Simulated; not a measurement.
{"formula": "Ba3Au2", "space_group": "R-3m", "property": "relaxed structure and formation energy", "method": {"name": "r²SCAN+rVV10", "program": "dft", "known_error": "On layered crystals in our tests, it missed measured formation enthalpies by 0.08 eV per atom and volumes by 1.9% on average. Its competing phases and elements may have used any of our builds. Put on one zero, their energies agreed within 0.13 meV per atom in nine of ten, but about one magnetic run in fifty ended in another state."}, "notes": ["A learned potential took the relaxation's first steps, and DFT finished it. No distortion of lower symmetry was looked for, except any that an order of spins or orbitals brings, so the crystal may be unstable against one.", "The values with spin–orbit coupling rest on a further run, with no atom moved. All the others leave it out.", "The hull is built from a list of measured and predicted phases of these elements, in the same method. Most of those were relaxed by a learned potential and then loosely by DFT, which in a few left the potential's cell as it was.", "In our tests the cohesive energies of 22 transition metals missed by 0.4 eV per atom on average, and a compound carries its elements' errors in proportion.", "The states at the Fermi level are averaged over about 0.1 eV.", "A label such as Ba1 counts that element's sites, in the structure's order.", "The formation energy is relative to bcc Ba and fcc Au."], "values": {"formation_energy_eV_per_atom": -0.587, "energy_above_hull_meV_per_atom": 42, "cohesive_energy_eV_per_atom": 3.45, "band_gap_eV": 0.0, "states_at_fermi_level_per_eV_per_atom": 0.4, "unenhanced_sommerfeld_coefficient_mJ_per_K2_per_mol_of_atoms": 0.94, "density_g_per_cm3": 6.21, "volume_Å3_per_atom": 43.08, "magnetic_order": "none", "formation_energy_with_spin_orbit_eV_per_atom": -0.577, "band_gap_with_spin_orbit_eV": 0.0, "states_at_fermi_level_with_spin_orbit_per_eV_per_atom": 0.36, "dimensions_of_bonding": 2, "is_polar": false, "nearest_neighbours_Å": {"Ba–Au": 3.23}, "neighbours": {"Ba1": "6 Au at 3.32 Å [octahedron]", "Ba2": "3 Au at 3.23 Å", "Au": "6 Ba (3 at 3.23 and 3 at 3.32 Å) [octahedron]"}, "lowest_mixture_of_other_formulas": [{"formula": "Ba5Au4", "space_group": "P2_1/c", "share_of_atoms": 0.771, "formation_energy_eV_per_atom": -0.68, "structure_is_by_analogy": true}, {"formula": "Ba3Au", "space_group": "P6_322", "share_of_atoms": 0.229, "formation_energy_eV_per_atom": -0.397, "structure_is_from": "our own calculations"}], "energy_above_that_mixture_meV_per_atom": 29}, "structure": {"cell": {"a": 4.672, "c": 34.19}, "sites": [["Ba", "3a", 0, 0, 0], ["Ba", "6c", 0, 0, 0.2246], ["Au", "6c", 0, 0, 0.3901]], "relaxed_in": "r²SCAN+rVV10", "before_relaxation": {"source": "a calculated one from the Alexandria database", "space_group": "R-3m", "cell": {"a": 4.768, "c": 34.502}, "sites": [["Ba", "3a", 0, 0, 0], ["Ba", "6c", 0, 0, 0.2242], ["Au", "6c", 0, 0, 0.3909]]}}, "notes_on_the_results": {"notes": ["The strongest bonds, judged by their lengths, form layers, and the shortest contact between those is Ba–Ba at 4.79 Å.", "The crystal lies 42 meV per atom above another structure of this formula, one from the Materials Project in space group R-3. That structure has a formation energy of −0.629 eV per atom and 37.1 Å³ per atom, and is listed with 15 atoms in its primitive cell. On its own mesh of k-points, that structure's gap is zero in r²SCAN+rVV10. The Materials Project or the COD lists a sample in that space group.", "No lower state came from starting with parallel or opposed spins. The first, coarse run had moments, which died in the relaxation."]}, "run_times": {"relaxation_and_ground_state": ["The learned potential PET-MAD, first guess at the structure, which DFT may not use (5 atoms): 10 s on 4 vCPUs (AMD EPYC).", "r²SCAN+rVV10 single point, 9 runs (5 atoms): from 4 s (169 k-points, light settings) to 34 s (169 k-points, spin-polarised, light settings) on 4 vCPUs, summing to 1.8 min.", "r²SCAN+rVV10 single point, 4 runs (10 atoms, spin-polarised, light settings): from 6 s to 17 s (both of those: 100 k-points) on 16 vCPUs, summing to 47 s.", "r²SCAN+rVV10 relaxation, 2 runs (5 atoms): 9 s (242 k-points, spin-polarised, 5 steps) and 12 s (512 k-points, 4 steps) on 16 vCPUs.", "r²SCAN+rVV10 single point with band energies (5 atoms, 338 k-points, bands at 126 k-points): 7 s on 16 vCPUs (AMD EPYC).", "r²SCAN+rVV10 single point with density of states (5 atoms, 100 k-points, 800-point k-mesh for the density of states): 10 s on 4 vCPUs (AMD EPYC).", "r²SCAN+rVV10+SOC single point with density of states (5 atoms, 100 k-points, 800-point k-mesh for the density of states): 10 s on 16 vCPUs (AMD EPYC).", "Together these used 31 vCPU-minutes."]}}